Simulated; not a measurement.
{"formula": "RbKNaBP2", "space_group": "C2/m", "property": "electric field gradients and quadrupole couplings", "method": {"name": "r²SCAN+rVV10", "program": "dft", "known_error": "In our tests on 74 crystals, 83 quadrupole couplings of various elements lay typically 10% from the measured ones, and within 25% four times in five, though small ones can be far off."}, "notes": ["The gradients are for atoms at rest. Vzz is the tensor's principal value of largest size. A coupling is the size of eQVzz/h, for the isotope's tabulated quadrupole moment Q (Stone, IAEA, INDC(NDS)-0833, 2021). A site's number counts its element's sites in the structure's order.", "The remaining notes are on the crystal's structure and ground state.", "The gap in r²SCAN+rVV10 is typically 20 to 30% too narrow, by our tests."], "structure": {"cell": {"a": 12.359, "b": 5.107, "c": 11.947, "beta": 119.1}, "sites": [["Rb", "4i", 0.1635, 0, 0.6818], ["K", "4i", 0.4167, 0, 0.0927], ["Na", "4i", 0.1649, 0, 0.3671], ["B", "2a", 0, 0, 0], ["B", "2d", 0, 0.5, 0.5], ["P", "4i", 0.1571, 0, 0.1218], ["P", "4i", 0.4185, 0, 0.5877]], "relaxed_in": "r²SCAN+rVV10", "starting_structure": "a calculated one from the Open Quantum Materials Database"}, "values": {"sites": {"Rb": {"Vzz_1e21_V_per_m2": 5.55, "asymmetry": 0.28, "isotope": "87Rb", "quadrupole_coupling_size_MHz": 17.9, "highest_NQR_line_MHz": 9.08}, "K": {"Vzz_1e21_V_per_m2": -0.64, "asymmetry": 0.68, "isotope": "39K", "quadrupole_coupling_size_MHz": 0.932, "highest_NQR_line_MHz": 0.501}, "Na": {"Vzz_1e21_V_per_m2": 0.61, "asymmetry": 0.56, "isotope": "23Na", "quadrupole_coupling_size_MHz": 1.53, "highest_NQR_line_MHz": 0.807}, "B1": {"Vzz_1e21_V_per_m2": -2.98, "asymmetry": 0.11, "Vzz_axis": "towards a neighbouring P", "isotope": "11B", "quadrupole_coupling_size_MHz": 2.92, "highest_NQR_line_MHz": 1.46}, "B2": {"Vzz_1e21_V_per_m2": -3.01, "asymmetry": 0.04, "Vzz_axis": "towards a neighbouring P", "isotope": "11B", "quadrupole_coupling_size_MHz": 2.96, "highest_NQR_line_MHz": 1.48}, "P1": {"Vzz_1e21_V_per_m2": -1.56, "asymmetry": 0.33}, "P2": {"Vzz_1e21_V_per_m2": -1.06, "asymmetry": 0.68}}}, "ground_state": {"method": "r²SCAN+rVV10", "program": "dft", "energy_above_hull_meV_per_atom": 0, "magnetic_order": "none"}, "notes_on_the_results": {"notes": ["By Löwdin's projections, B1's p orbital along the axis of Vzz holds 1.00 electrons, and the two across it 0.79 each on average; B2's p orbital along the axis of Vzz holds 1.00 electrons, and the two across it 0.77 each on average. These counts move charge from anions to cations, so they compare only between sites with like neighbours, and to about 0.03 electron. In our tests such counts followed large changes of a gradient, but not always those of about 10%."]}, "run_times": {"this_property": ["r²SCAN+rVV10 single point with electric field gradients (12 atoms, 144 k-points): 14 s on 16 vCPUs (Intel Xeon).", "r²SCAN+rVV10 single point (12 atoms, 144 k-points): 11 s on 16 vCPUs (Intel Xeon).", "Together these used 6.7 vCPU-minutes."]}}